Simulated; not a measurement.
{"formula": "AgPaVS4", "space_group": "Imma", "property": "refractive index and optical absorption", "method": {"name": "r²SCAN by independent particles, moved to HSE06's gap, without excitons, local fields, phonons or spin–orbit coupling", "program": "dft", "known_error": "We have no test on magnets, and in our tests on 54 other crystals with direct gaps over 1.2 eV, it missed the refractive index measured below the gap by 3% on average."}, "notes": ["Spin–orbit coupling, which is left out, narrows the band gap by an estimated 0.13 eV, and may move the onsets by as much.", "HSE06 can open a false gap in a magnetic chalcogenide, pnictide or intermetallic compound of V, Cr, Fe, Co or Ni that is really a metal, or make a real gap far too wide: in one of our tests three times the measured one.", "The onsets share the error of HSE06's gap. In our tests on 44 magnetic insulators of 3d metals, HSE06 missed the measured gap, mostly an edge of absorption, by 0.7 eV on average, and was usually too wide.", "The remaining notes are on the crystal's structure and ground state.", "Few compounds of Pa have been made, so a missing competing phase is likelier than usual.", "With spin–orbit coupling a gap in r²SCAN is usually too narrow, so it needn't be nearer the real one than the gap without.", "r²SCAN can choose the wrong magnetic order, or give one to a crystal that really has none."], "caution": "Some of these results are doubtful; see the notes after them.", "structure": {"cell": {"a": 7.444, "b": 8.148, "c": 10.048}, "sites": [["Ag", "4e", 0, 0.25, 0.6743], ["Pa", "4a", 0, 0, 0], ["V", "4c", 0.25, 0.25, 0.25], ["S", "8h", 0, 0.044, 0.2586], ["S", "8i", 0.2355, 0.25, 0.0009]], "relaxed_in": "r²SCAN", "starting_structure": "a calculated one from the Alexandria database"}, "values": {"refractive_index_at_long_wavelengths": 2.84, "electronic_permittivity": 8.07, "refractive_index_at_589_nm": 3.33, "refractive_index_at_589_nm_by_polarisation": {"along a": 3.15, "along b": 3.25, "along c": 3.56}, "birefringence_at_long_wavelengths": 0.2, "birefringence_at_589_nm": 0.406, "abbe_number": null, "onset_of_direct_absorption_at_1_per_μm_eV": 1.67, "onset_above_band_gap_eV": 0.14, "onset_of_direct_absorption_at_10_per_μm_eV": 1.96, "direct_absorption_at_589_nm_per_μm": 13, "efficiency_of_an_ideal_solar_cell_0.5_μm_thick_by_direct_absorption_percent": 27.0}, "ground_state": {"method": "r²SCAN", "program": "dft", "energy_above_hull_meV_per_atom": 0, "magnetic_order": "antiferromagnetic"}, "notes_on_the_results": {"notes": ["Every transition is moved up by 1.01 eV, which makes the least direct gap 1.58 eV, as in HSE06. The band gap in HSE06 is 1.53 eV, and without phonons nothing is absorbed between the two.", "The transition across r²SCAN's least direct gap is forbidden or nearly so: its Kane energy 2|p|²/m is under 0.01 eV. The first transition at that point whose mean Kane energy is 1 eV or more lies 2.22 eV higher.", "The polarisations' onsets lie close together: their spread, from where one reaches 1 per μm to where all do, is 0.06 eV.", "Up to 9 eV, the mean ε₂, smoothed by 0.1 eV, has peaks of 6.3 at 2.6 eV, 6.4 at 4.0 eV and 7.6 at 5.4 eV.", "Light of 589 nm lies above the direct gap, so the index there is the real part of a complex one, which we haven't tested and which can change fast with the wavelength. The mean index doesn't rise from 656 nm to 486, where it is 3.39 and 3.16, so it has no Abbe number.", "Sunlight (AM1.5G) offers 28.1 mA/cm² above the band gap of 1.53 eV, of which a film 500 nm thick on a mirror, with no reflection at its front, absorbs 24.0 by direct transitions. With only the radiative loss of a perfect absorber with that gap, a film's efficiency would be 27.0%. That is as uncertain as the absorption near the edge.", "The shift exceeds the gap that it corrects, so the strength of the absorption near the edge is uncertain. Where that absorption is strong, the index is uncertain too, even at long wavelengths. In a magnet one shift for all transitions is crude, and those within an ion's own shell, which colour many such crystals, are missing. Its magnetic order, with its orbitals, has less symmetry than the given structure, and so adds to any difference between polarisations. Domains, or warmth, would average that part out. If p, d or f levels of Pa form a band edge, spin–orbit coupling mixes them, which can brighten a weak or forbidden transition, though not one that parity forbids. r²SCAN misplaces the f levels of Pa, so the transitions from or to them are unreliable.", "The remaining notes are on the crystal's structure and ground state.", "In its magnetic order, a distortion shifts atoms by up to 0.03 Å, which is averaged out in the structure that is given.", "The ground state's band edges weren't searched for again with spin–orbit coupling, so its gap with that may be too wide.", "Without a U, the gap in r²SCAN of a compound with moments on an open d shell can be several times too narrow."]}, "run_times": {"this_property": ["HSE06 single point with band energies (56 atoms, 4 k-points, bands at 1 k-point, spin-polarised): 26 min on 32 vCPUs (Intel Xeon).", "r²SCAN single point with independent-particle optics (56 atoms, 32 k-points, 364 empty bands, k·p interpolation between the k-points, spin-polarised): 73 min on 32 vCPUs (Intel Xeon).", "r²SCAN single point with independent-particle optics (56 atoms, 32 k-points, 1 k-point for the optics, 215 empty bands, spin-polarised): 3.5 min on 16 vCPUs (Intel Xeon).", "Together these used 54 vCPU-hours."]}}